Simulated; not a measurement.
{"material": "amorphous Ta₂O₅", "defect": "Yb in place of Ta", "method": "These results are calculated by density functional theory, in the hybrid HSE06 unless a key names another functional. The film is modelled by 6 periodic cells, with no surface, which were chosen from 8 for a low energy and a wide gap. First the learned potential PET-MAD-S 1.6 quenched them from the melt at about 70 K/ps, with springs to keep hot anions from pairing. r²SCAN then aged each by keeping whichever of over 100 local disturbances lowered it, and r²SCAN+rVV10 relaxed it to zero stress. Plain r²SCAN then relaxed its atoms once more. Each site is a random Ta atom of a cell. The film only relaxes about the defect, and isn't melted or annealed with it, so an impurity that was there during growth may be bonded otherwise. Our plane-wave PAW DFT code relaxed each charge at fixed volume and spin, first in r²SCAN (500 eV) from distorted starts and from the neighbouring charges' structures, and then in HSE06 (450 eV) from the best of those, at Γ. Spin–orbit coupling and zero-point motion are left out. Charged cells have Kumagai and Oba's correction, and vertical levels that of Gake et al., both in our own code, with the film's dielectric constants from perturbation theory in r²SCAN, at Γ in one to three of its cells.", "known_error": "In our tests, mostly on vacancies, H and main-group guests in oxides and nitrides, a site's thermodynamic level in HSE06 moved by 0.05 eV in VASP at the same structures (root mean square), by 0.2 in a cell four times as large, and by 0.2 with 60% more starts, which moved a mean of six sites by 0.1. Most hardly moved, and a few by 1 eV or more. Those starts moved HSE06's vertical levels by 0.4 eV, and formation energies in both HSE06 and r²SCAN by 0.2, apart from two sites in Si₃N₄. Where we compared them, HSE06's gaps of such cells lay from about 1.5 eV under measured ones (SiO₂ and AlN) to about 1 over (Nb₂O₅), so whether a level near an edge is in a real film's gap isn't settled.", "check_against_measurements": "In HSE06, eleven vertical levels in amorphous oxides were 0.9 eV from measured absorption, photoemission and detrapping energies (root mean square), which misses our bar of 0.6, though an absorption also has the attraction that these leave out. The error in a change was 1.2 eV, against 2.1 for predicting none. HSE06's thermodynamic levels in two silicate glasses failed against redox potentials in melts: under 80% of pairs were in order, and changes were worse than predicting none. A melt compensates each charge and these cells don't, and the errors follow the defect's charge, by about 1 eV for each unit.", "warnings": ["Where a relaxed state has an unpaired hole on the film's anions, its spin was only tried parallel to the 4f shell's."], "definitions": "A level is the Fermi level at which two relaxed charges are equal in energy, whatever barrier lies between them. A vertical level keeps the atoms of its first charge, and has no attraction between electron and hole. Each method's edges are its own highest filled and lowest empty levels of the same cell with nothing added. They can be tail states, and they and the film's own traps can lie on the miscoordinated atoms that a fast quench leaves. U is the level at which a charge gains an electron less that at which it loses one. It is given only at sites where every carrier is on or beside the defect, and the spin on the Yb changes in both steps with no bond between anions made or broken, so its mean needn't be the difference of the mean levels. A carrier counts as spread if under about half of it lies in a sphere of 15 atoms' volume. So small a cell can't hold a shallow, hydrogen-like state. A state with no unpaired electron is spin-restricted. Each method has its own state of each charge, which is the lowest that it found, except that one with a spread carrier has to be 0.7 eV lower to count, and one with a carrier trapped elsewhere 0.5 eV. Charges that weren't tried can be lower, as the film itself can trap further carriers. A bond is any contact within 0.45 Å of the covalent radii's sum that no third atom bridges at over 80°. Formation energies have the Fermi level at the method's own valence edge, and exchange atoms with fcc Yb and bcc Ta. They leave out what the glass itself gained, where undoing the defect shows a gain. If the Yb held all the change, its formal valence would be the charge plus 5.", "charges_tried": ["0", "−1", "−2", "−3"], "sites": 6, "levels": [{"charges": "0/−1", "above_valence_edge_in_hse06_ev": {"mean": 1.82, "standard_deviation": 0.18, "sites": 6}, "below_conduction_edge_in_hse06_ev": {"mean": 3.06, "standard_deviation": 0.12, "sites": 6}, "above_valence_edge_by_site_in_hse06_ev": [1.75, 1.61, 1.7, 2.06, 1.81, 2.01], "above_valence_edge_in_r2scan_ev": {"mean": 0.86, "standard_deviation": 0.18, "sites": 6}, "notes_on_hse06": ["At all 6 sites the spin changes on the atoms beside the Yb, and hardly on the Yb itself."]}, {"charges": "−1/−2", "above_valence_edge_in_hse06_ev": {"mean": 1.3, "standard_deviation": 0.17, "sites": 6}, "below_conduction_edge_in_hse06_ev": {"mean": 3.59, "standard_deviation": 0.18, "sites": 6}, "above_valence_edge_by_site_in_hse06_ev": [1.33, 1.2, 1.27, 1.33, 1.59, 1.07], "above_valence_edge_in_r2scan_ev": {"mean": 0.58, "standard_deviation": 0.16, "sites": 6}, "notes_on_hse06": ["At all 6 sites the spin changes on the atoms beside the Yb, and hardly on the Yb itself."]}, {"charges": "−2/−3", "above_valence_edge_in_hse06_ev": {"mean": 5.13, "standard_deviation": 0.25, "sites": 6}, "below_conduction_edge_in_hse06_ev": {"mean": -0.24, "standard_deviation": 0.25, "sites": 6}, "above_valence_edge_by_site_in_hse06_ev": [5.02, 5.02, 5.42, 5.36, 5.18, 4.75], "above_valence_edge_in_r2scan_ev": {"mean": 3.44, "standard_deviation": 0.15, "sites": 6}, "notes_on_hse06": ["At 5 of the 6 sites it lies above the conduction edge, so charge −3 is at best metastable."]}, {"charges": "0/−2", "above_valence_edge_in_hse06_ev": {"mean": 1.56, "standard_deviation": 0.12, "sites": 6}, "below_conduction_edge_in_hse06_ev": {"mean": 3.33, "standard_deviation": 0.08, "sites": 6}, "above_valence_edge_by_site_in_hse06_ev": [1.54, 1.4, 1.48, 1.69, 1.7, 1.54], "above_valence_edge_in_r2scan_ev": {"mean": 0.72, "standard_deviation": 0.1, "sites": 6}}], "vertical_levels": [{"from_charge": "0", "to_charge": "−1", "above_valence_edge_in_hse06_ev": {"mean": 5.49, "standard_deviation": 0.17, "sites": 6}, "below_conduction_edge_in_hse06_ev": {"mean": -0.61, "standard_deviation": 0.11, "sites": 6}, "above_valence_edge_by_site_in_hse06_ev": [5.59, 5.41, 5.4, 5.78, 5.47, 5.31], "notes_on_hse06": ["At all 6 sites it lies within the conduction band."]}, {"from_charge": "−1", "to_charge": "−2", "above_valence_edge_in_hse06_ev": {"mean": 3.2, "standard_deviation": 0.21, "sites": 6}, "below_conduction_edge_in_hse06_ev": {"mean": 1.69, "standard_deviation": 0.18, "sites": 6}, "above_valence_edge_by_site_in_hse06_ev": [3.29, 3.01, 3.0, 3.33, 3.51, 3.04]}, {"from_charge": "−2", "to_charge": "−3", "above_valence_edge_in_hse06_ev": {"mean": 5.78, "standard_deviation": 0.12, "sites": 2}, "below_conduction_edge_in_hse06_ev": {"mean": -0.92, "standard_deviation": 0.15, "sites": 2}, "above_valence_edge_by_site_in_hse06_ev": [null, 5.87, null, null, null, 5.69], "notes_on_hse06": ["At 4 of the 6 sites there is no value, as a carrier lay away from the defect, the orbital nearest the gap wasn't the defect's, the changed state wasn't found on it, or a calculation failed. The mean leaves such sites out.", "At 2 of the 6 sites it lies within the conduction band."]}, {"from_charge": "−3", "to_charge": "−2", "above_valence_edge_in_hse06_ev": {"mean": 4.14, "standard_deviation": 0.3, "sites": 6}, "below_conduction_edge_in_hse06_ev": {"mean": 0.74, "standard_deviation": 0.3, "sites": 6}, "above_valence_edge_by_site_in_hse06_ev": [4.0, 4.04, 4.5, 4.4, 4.23, 3.67]}], "states_in_hse06": [{"charge": "0", "sites_by_where_its_carriers_lie": {"on or beside the defect": 6}, "sites_where_it_is_the_lowest_of_the_charges_tried_somewhere_in_the_gap": 6, "sites_by_unpaired_electrons": {"1": 6}, "sites_by_element_with_most_spin": {"Yb": 6}, "sites_with_a_new_bond_between_anions": {"O–O": 6}, "spin_on_the_added_Yb_where_the_state_has_unpaired_electrons": {"mean": 0.98, "standard_deviation": 0.0, "sites": 6}, "bonds_of_the_added_Yb": {"O": {"mean_number": 6.5, "mean_length_angstrom": 2.28}}, "formation_energy_in_r2scan_ev": {"mean": 3.63, "standard_deviation": 0.25, "sites": 6}}, {"charge": "−1", "sites_by_where_its_carriers_lie": {"on or beside the defect": 6}, "sites_where_it_is_the_lowest_of_the_charges_tried_somewhere_in_the_gap": 0, "sites_by_unpaired_electrons": {"2": 6}, "sites_by_element_with_most_spin": {"Yb": 6}, "spin_on_the_added_Yb_where_the_state_has_unpaired_electrons": {"mean": 0.98, "standard_deviation": 0.0, "sites": 6}, "bonds_of_the_added_Yb": {"O": {"mean_number": 6.2, "mean_length_angstrom": 2.26}}, "formation_energy_in_r2scan_ev": {"mean": 4.49, "standard_deviation": 0.27, "sites": 6}}, {"charge": "−2", "sites_by_where_its_carriers_lie": {"on or beside the defect": 6}, "sites_where_it_is_the_lowest_of_the_charges_tried_somewhere_in_the_gap": 6, "sites_by_unpaired_electrons": {"1": 6}, "sites_by_element_with_most_spin": {"Yb": 6}, "sites_where_a_start_failed_so_that_the_lowest_state_may_be_missed": 1, "spin_on_the_added_Yb_where_the_state_has_unpaired_electrons": {"mean": 0.99, "standard_deviation": 0.0, "sites": 6}, "bonds_of_the_added_Yb": {"O": {"mean_number": 6.0, "mean_length_angstrom": 2.24}}, "formation_energy_in_r2scan_ev": {"mean": 5.07, "standard_deviation": 0.32, "sites": 6}}, {"charge": "−3", "sites_by_where_its_carriers_lie": {"on or beside the defect": 6}, "sites_where_it_is_the_lowest_of_the_charges_tried_somewhere_in_the_gap": 1, "sites_by_unpaired_electrons": {"0": 6}, "bonds_of_the_added_Yb": {"O": {"mean_number": 6.0, "mean_length_angstrom": 2.34}}, "formation_energy_in_r2scan_ev": {"mean": 8.52, "standard_deviation": 0.43, "sites": 6}}], "film": {"cells": 6, "atoms_in_a_cell": {"O": 75, "Ta": 30}, "atoms_of_all_its_cells_by_number_of_bonds_in_r2scan": {"O": {"2": 305, "3": 144, "4": 1}, "Ta": {"4": 2, "5": 50, "6": 109, "7": 18, "8": 1}}, "density_in_r2scan_rvv10_g_per_cm3": 7.66, "static_dielectric_constant_in_r2scan": 22.49, "electronic_dielectric_constant_in_r2scan": 4.44, "gap_in_hse06_ev": 4.88, "gap_in_r2scan_ev": 3.78, "cells_found_to_trap_one_hole_stably_with_nothing_added_in_hse06": "6 of 6", "level_of_that_hole_above_valence_edge_in_hse06_ev": {"mean": 1.01, "standard_deviation": 0.08, "sites": 6}, "cells_found_to_trap_one_electron_stably_with_nothing_added_in_hse06": "6 of 6", "level_of_that_electron_above_valence_edge_in_hse06_ev": {"mean": 4.6, "standard_deviation": 0.14, "sites": 6}}, "run_times": ["a batch of r²SCAN relaxations in our DFT code, 108 runs (105 atoms): 13 to 17,005 s each on 16 vCPUs (AMD EPYC, Intel Xeon).", "a batch of HSE06 relaxations in our DFT code, 49 runs (105 atoms): 47 to 47,252 s each on 16 vCPUs (AMD EPYC).", "a batch of HSE06 single points in our DFT code, 6 runs (105 atoms): 3,935 to 8,125 s each on 16 vCPUs (AMD EPYC)."]}